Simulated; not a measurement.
{"formula": "MgZn7Se8", "space_group": "F-43m", "property": "a dopant's or impurity's charge states, levels and formation energy", "of": {"defect": "Te on Se's site", "site": ["Se", "16e", 0.6251, 0.6251, 0.6251]}, "series": ["Guests on Se's site in MgZn7Se8 (F-43m)", "Te on Se's site in different crystals"], "results": {"r²SCAN": {"method": {"name": "r²SCAN supercell at one k-point, searched from several starting structures in PBEsol, corrected for its size, and set against HSE06's band edges, with the energies of the states that are stable or nearly so from a larger supercell of 128 atoms", "program": "VASP 6.6.1 for the supercells and the alignment of the band edges, and our DFT code for the host's permittivities, gap in HSE06 and competing phases, with our own scripts for the search, the relaxations and the size correction", "known_error": "As it's run here, against 16 measured levels of s and p elements on a site (12 in Si or Ge), this method was 0.09 eV off on average, or 7% of the gap (34% at worst), where guessing mid-gap is 31% off. That passed our mark. It gave no value for 2 more. The tests of the method as it's run here weren't blind: the calculation, and our rules for which values count, were refined after results on those cases had been seen, though nothing was fitted to them. Formation energies were checked only for 8 interstitial 3d metals in Si, and were 0.43 eV (16%) from measured ones on average, and mostly too low.", "formation_energies": "They are VASP's, all raised by 0.02 eV, which is our DFT code's difference from it on single points at a charge of 0, each with its own elements. That is because VASP's PAW files here are lighter."}, "values": {"host_band_gap_in_HSE06_eV": 2.5, "stable_charges": [0], "transition_levels": [], "formation_energy_with_fermi_level_at_valence_band_top_eV": {"0": 0.11}, "formation_energy_with_fermi_level_in_mid_gap_eV": 0.11, "growth_for_these_energies": {"favours_the_defect": "most", "chemical_potentials_from_elements_at_0_K_eV": {"Te": 0.0, "Se": -0.56}, "in_equilibrium_with": ["the phases into which the crystal would decompose, in its place", "solid ZnTe from the Materials Project", "solid ZnSe from the Materials Project"]}}, "bader_charges": {"method": "Bader's partition of r²SCAN's density in our DFT code, on VASP's structures and spins, in units of e. They are usually much smaller than formal charges.", "by_the_cell's_charge": {"0": {"guest": -0.61, "atom_that_it_replaces": -0.84, "nearest_neighbours": [{"element": "Zn", "count": 4, "mean_charge": 0.78, "in_the_perfect_crystal": 0.84}]}}}, "second_code": {"method": "Our DFT code repeated the stable states in r²SCAN as single points on VASP's structures and spins, with its own PAW files and its own energies of the elements. It then searched each for a lower electronic state, with the spin free and the atoms held. The structures, the band edges, any change in a larger supercell and any hydrogen-like estimate are taken from the first calculation, so those aren't checked.", "formation_energy_from_the_elements_in_mid_gap": {"VASP_eV": 0.66, "dft_eV": 0.68, "difference_as_percent": 2.7}, "search_by_charge": {"0": "It found no state more than 0.05 eV lower."}}}, "HSE06": {"method": {"name": "HSE06 supercell at one k-point, with the atoms relaxed from where r²SCAN left them after a search in PBEsol, and corrected for its size, with r²SCAN's changes of energy in a larger supercell of 128 atoms", "program": "Our DFT code, after the semilocal runs in VASP 6.6.1, with our own scripts for the search, the relaxations and the size correction", "known_error": "As it's run here, against 18 measured levels of s and p elements on a site (13 in Si or Ge), this method was 0.08 eV off on average, or 9% of the gap (36% at worst), and mostly too high, where guessing mid-gap is 32% off. That passed our mark. The tests of the method as it's run here weren't blind: the calculation, and our rules for which values count, were refined after results on those cases had been seen, though nothing was fitted to them."}, "values": {"host_band_gap_eV": 2.5, "stable_charges": [0], "transition_levels": []}}, "DD-RSH-CAM": {"method": {"name": "DD-RSH-CAM supercell at one k-point, with the atoms relaxed from where r²SCAN left them after a search in PBEsol, and corrected for its size, with r²SCAN's changes of energy in a larger supercell of 128 atoms", "program": "Our DFT code, after the semilocal runs in VASP 6.6.1, with our own scripts for the search, the relaxations and the size correction", "known_error": "As it's run here, against 16 measured levels of s and p elements on a site (13 in Si or Ge), this method was 0.10 eV off on average, or 10% of the gap (42% at worst), and mostly too high, where guessing mid-gap is 31% off. That passed our mark. It gave no value for 2 more. The tests of the method as it's run here weren't blind: the calculation, and our rules for which values count, were refined after results on those cases had been seen, though nothing was fitted to them."}, "values": {"host_band_gap_eV": 3.2, "stable_charges": [0], "transition_levels": []}}}, "agreement": "The functionals r²SCAN, HSE06 and DD-RSH-CAM agree that this defect stays neutral, with no donor or acceptor level. These results aren't independent: the hybrids start from r²SCAN's structures and spins, or from each other's, and try no other charge, and r²SCAN takes HSE06's band edges.", "formation_energy_from_the_elements_in_mid_gap": {"about": "The guest comes from its element at 0 K, and any atom that it replaces returns to its own, so no compound limits their chemical potentials. The Fermi level is in the middle of HSE06's gap, and each method has its own lowest charge there. The elements have r²SCAN's structures and magnetic orders in each method, but for weak moments and moves worth under 0.05 eV, and any change that r²SCAN found in a larger supercell is added in each. Unless it's noted otherwise, the r²SCAN and rev-vdW-DF2 values are VASP's, shifted by our DFT code's difference from it on single points in r²SCAN. The HSE06 value comes from the same code and supercells as its levels, with no dispersion forces. The rev-vdW-DF2 value comes from single points in VASP on r²SCAN's structures and spins, at each charge within 0.5 eV of the lowest in r²SCAN. HSE06's and rev-vdW-DF2's formation energies haven't been checked against measurements.", "r²SCAN": {"program": "VASP, shifted towards our DFT code", "charge": 0, "energy_eV": 0.68}, "HSE06": {"program": "our DFT code", "charge": 0, "energy_eV": 0.7, "by_charge_with_fermi_level_at_valence_band_top_eV": {"0": 0.7}}, "rev-vdW-DF2": {"program": "VASP, shifted towards our DFT code", "charge": 0, "energy_eV": 0.72}, "agreement": {"on_the_sign": "they agree", "spread_eV": 0.04, "spread_as_percent_of_the_mean_size": 6}}, "explaining_quantities": {"about": "These are for the first supercell, and the charges that came out stable, except those whose energy is only an estimate. Each functional relaxes from the last one's structure, and stops once it's predicted to gain under 8 meV more (16 in r²SCAN, after its first step), so distances may be a few hundredths of an Å off its own minimum, or still the last one's. One k-point can split bonds that should be equal, by as much as 6% for a soft centre in a narrow gap, and so a splitting of that size doesn't show a real distortion. A guest's move off its site may be false too. Orbitals are Kohn–Sham ones at the supercell's one k-point, which misses the band edges, and count from that functional's own valence-band top with no correction for the cell's charge, so they aren't transition levels. The nearest atoms needn't all be bonded.", "host_band_edges_on_r²SCAN's_structure_with_the_mean_potentials_aligned": {"r²SCAN": {"valence_band_top_eV": 0.0, "conduction_band_bottom_eV": 1.95}, "HSE06": {"valence_band_top_eV": -0.34, "conduction_band_bottom_eV": 2.16}}, "host_static_permittivity_in_r²SCAN_principal_values": [9.2, 9.2, 9.2], "r²SCAN": {"moments_and_shares": "within VASP's atomic spheres", "nearest_atoms_of_the_replaced_atom_Å": {"Zn": [2.47, 2.47, 2.47, 2.47]}, "by_charge": {"0": {"no_atom_moved_in_this_functional": true, "nearest_atoms_Å": {"Zn": [2.6, 2.6, 2.6, 2.6]}, "guest_off_its_site_Å": 0.01, "largest_move_of_a_host_atom_Å": 0.14, "the_cell's_moment_μB": 0, "highest_filled_orbital": {"eV": -0.05, "percent_on_the_guest": 8}, "lowest_empty_orbital": {"eV": 2.84, "percent_on_the_guest": 1}}}}, "HSE06": {"moments_and_shares": "Hirshfeld's and Voronoi's, in our DFT code", "nearest_atoms_of_the_replaced_atom_Å": {"Zn": [2.47, 2.47, 2.47, 2.47]}, "by_charge": {"0": {"no_atom_moved_in_this_functional": true, "nearest_atoms_Å": {"Zn": [2.6, 2.6, 2.6, 2.6]}, "guest_off_its_site_Å": 0.01, "largest_move_of_a_host_atom_Å": 0.14, "the_cell's_moment_μB": 0, "highest_filled_orbital": {"eV": -0.06, "percent_on_the_guest": 9}, "lowest_empty_orbital": {"eV": 3.41, "percent_on_the_guest": 1}}}}, "DD-RSH-CAM": {"moments_and_shares": "Hirshfeld's and Voronoi's, in our DFT code", "nearest_atoms_of_the_replaced_atom_Å": {"Zn": [2.47, 2.47, 2.47, 2.47]}, "by_charge": {"0": {"no_atom_moved_in_this_functional": true, "nearest_atoms_Å": {"Zn": [2.6, 2.6, 2.6, 2.6]}, "guest_off_its_site_Å": 0.01, "largest_move_of_a_host_atom_Å": 0.14, "the_cell's_moment_μB": 0, "highest_filled_orbital": {"eV": -0.05, "percent_on_the_guest": 11}, "lowest_empty_orbital": {"eV": 4.1, "percent_on_the_guest": 1}}}}}, "structure": {"host": {"relaxed_in": "r²SCAN", "relaxed_by": "our DFT code", "cell": {"a": 11.404}, "sites": [["Mg", "4a", 0, 0, 0], ["Zn", "4b", 0.5, 0.5, 0.5], ["Zn", "24g", 0.0001, 0.25, 0.25], ["Se", "16e", 0.128, 0.128, 0.128], ["Se", "16e", 0.6251, 0.6251, 0.6251]], "starting_structure": "an ordered model of a disordered alloy, made by putting other elements into a structure from the Materials Project or the Crystallography Open Database and relaxing it with the learned potential PET-OMat"}, "defect_in_r²SCAN": {"supercell_vectors_Å": [[0.0, 11.404, 0.0], [-11.404, 0.0, 0.0], [0.0, 0.0, 11.404]], "the_16_nearest_atoms_from_the_guest_by_charge_Å": {"0": [["Zn", 1.5, 1.5, -1.5], ["Zn", -1.51, 1.5, 1.5], ["Zn", -1.5, -1.5, -1.5], ["Zn", 1.5, -1.51, 1.5], ["Se", 2.88, 0.01, 2.87], ["Se", 0.0, 2.88, 2.87], ["Se", -2.88, -2.87, 0.0], ["Se", 0.03, -2.91, 2.84], ["Se", 2.88, 2.88, 0.0], ["Se", 2.84, 0.04, -2.91], ["Se", 2.85, -2.91, 0.03], ["Se", -2.91, 0.04, 2.84], ["Se", 0.0, -2.87, -2.88], ["Se", 0.03, 2.85, -2.91], ["Se", -2.91, 2.85, 0.03], ["Se", -2.88, 0.01, -2.88]]}}}, "notes": {"on all the methods": ["Charges from +2 to −2 were calculated, in a supercell of 64 atoms whose images lie 11.4 Å apart. There, at one mean-value k-point, away from Γ, VASP relaxed 40 defect structures with PBEsol, and then, with r²SCAN, the best at each charge that the defect held. A relaxation stops, often at its first step in the second functional, once it is predicted to gain under 4 meV more in the first or 8 meV in the second (16 after its first step), and that gain is counted. One that runs out of steps may have up to 50 meV left. The size correction (after Kumagai and Oba) uses a static permittivity of 9.2. Of the structures in PBEsol, 4 began from random distortions on the reported site, at a charge of 0. Where PBEsol left other forms near the best there, the lowest few were relaxed in r²SCAN too. That stage found no clearly lower state that is counted. Each of two sites of Se had its own search through the charges. The numbers here are for the site Se2, on which the defect costs least in r²SCAN, to within 0.1 eV, in mid-gap.", "At a charge of 0, it has 4 Zn at 2.60 Å, where Se had 4 Zn at 2.47 Å.", "The levels on the other site are only for information, and are from r²SCAN's energies in the first supercell, counted from HSE06's valence-band top. On Se1 it costs 0.23 eV more in mid-gap, and has no level in the gap.", "An electron that might trap itself beside it wasn't sought.", "Only the nearest neighbours are listed, so longer bonds may be left out.", "An element's sites are numbered in the order in which the structure lists them.", "Every value leaves out spin–orbit coupling, which in r²SCAN narrows the host's gap by 0.12 eV (6%).", "The host was relaxed with its symmetry kept. On a coarser k-mesh that both codes took, VASP's gap with the supercell's PAW files differs from our DFT code's in HSE06 by −0.019 eV (−0.7%), and in DD-RSH-CAM by −0.023 eV (−0.7%).", "DD-RSH-CAM's share of exact exchange comes from the electronic permittivity in r²SCAN, and wasn't made self-consistent. Fitted to the screening in the random-phase approximation on r²SCAN's bands, its inverse range is 1.22 Å⁻¹.", "The search can still miss a lower structure. In 91 settled defects of a random sample, twelve further random starting structures at each charge that they held lowered the least energy at some Fermi level by over 0.1 eV in 11, in r²SCAN's first supercell. The median of those falls was 0.4 eV (17% of the gap), and the largest 1.9 eV. Counting unstable charges too, 27 of 424 states fell by over 0.1 eV. This record's values include no such further random structures.", "To scale any error here, 0.1 eV is 4% of this crystal's gap in HSE06. The tests and other runs of ours that the methods' notes cite mostly used earlier builds of the programs."], "on r²SCAN": ["Aligned by the mean electrostatic potential, HSE06's valence-band top lies 0.34 eV below r²SCAN's, and its conduction-band bottom 0.20 eV above r²SCAN's, whose gap is 1.95 eV with the supercell's settings. Unless it is said below, a deep level stays put while those edges move, so its depth changes by that edge's shift.", "With r²SCAN, VASP also relaxed the states that are stable or nearly so in a larger supercell, of 128 atoms whose images lie 16.1 Å apart, and corrected them likewise. That changed their energies by +0.01 eV at 0. The results include those changes, while the structures are the first cell's. Any other charge takes the change of the nearest one that was repeated. Counting from the valence-band top, the first cell alone gave no level in the gap.", "The defect is neutral at every Fermi level, with no level in the gap.", "These energies put the crystal 8 meV per atom above its competing phases of other formulas, which is within the functional's error, so it is taken as level with them, which narrows the chemical potentials' range or fixes them.", "HSE06 often makes so wide a gap too narrow, by a few tenths of an eV or, in the widest, by over 2 eV, so levels may lie further from one edge or both than is given, and one just inside the true gap may be missed. The edges' error also passes into the formation energies of charged states, and of those with a shallow or localised carrier.", "The chemical potentials rest on energies at 0 K in r²SCAN, by our DFT code, of the elements, the host and any competing phases, each relaxed within its symmetry and searched for lower magnetic states in small cells. Those phases were picked from lists of known and predicted crystals by earlier calculations and learned potentials' estimates, so one may have been missed. Unmeasured cells that seem to be only the host with a little of the guest weren't counted.", "The formation energy depends only on the difference between the two chemical potentials, and other pairs may give the same."], "on HSE06": ["Our DFT code then relaxed the perfect cell and one of the defect's structures in HSE06, on the same lattice. The perfect cell's atoms hardly moved. The valence-band top and the gap of 2.50 eV are HSE06's by our DFT code for the crystal's own cell, whose atoms were relaxed likewise, but on a k-mesh and with its symmetry kept. That hardly changed the gap.", "At each structure's end our DFT code searched for a lower electronic state, with the net spin free. The atoms were held in that search, so it can miss a state that is lower only once they have moved. For the states that count it found none more than 0.03 eV lower.", "With r²SCAN, VASP also relaxed the states that are stable or nearly so in a larger supercell, of 128 atoms whose images lie 16.1 Å apart, and corrected them likewise. That changed their energies by +0.01 eV at 0. HSE06 wasn't run in that cell, and its energies at those charges are given the same changes. Any other charge takes the change of the nearest one that was repeated.", "The defect is neutral at every Fermi level, with no level found in the gap. No positive state was found to be stable in the gap. No negative state was found to be stable in the gap.", "Counting from the valence-band top, the study from r²SCAN's energies, in the same gap, has no level in the gap.", "The defect's own relaxation in HSE06 gained 0.00 eV at 0.", "HSE06 often makes so wide a gap too narrow, by a few tenths of an eV or, in the widest, by over 2 eV, so levels may lie further from one edge or both than is given, and one just inside the true gap may be missed."], "on DD-RSH-CAM": ["Our DFT code then relaxed the perfect cell and one of the defect's structures in DD-RSH-CAM, on the same lattice. The perfect cell's atoms moved by up to 0.01 Å, which gained 0.02 eV, and the defect's structures were given the same moves beforehand. The valence-band top and the gap of 3.20 eV are DD-RSH-CAM's by our DFT code for the crystal's own cell, whose atoms were relaxed likewise, but on a k-mesh and with its symmetry kept. That hardly changed the gap. DD-RSH-CAM's share of exact exchange falls from 100% at short range to 16% at long range, which is the inverse of the crystal's electronic permittivity, and is half way between at 0.4 Å.", "At each structure's end our DFT code searched for a lower electronic state, with the net spin free. The atoms were held in that search, so it can miss a state that is lower only once they have moved. For the states that count it found none more than 0.03 eV lower.", "With r²SCAN, VASP also relaxed the states that are stable or nearly so in a larger supercell, of 128 atoms whose images lie 16.1 Å apart, and corrected them likewise. That changed their energies by +0.01 eV at 0. DD-RSH-CAM wasn't run in that cell, and its energies at those charges are given the same changes. Any other charge takes the change of the nearest one that was repeated.", "The defect is neutral at every Fermi level, with no level found in the gap. No positive state was found to be stable in the gap. No negative state was found to be stable in the gap.", "Counting from the valence-band top, the study from r²SCAN's energies, in HSE06's gap of 2.5 eV, has no level in the gap.", "The defect's own relaxation in DD-RSH-CAM gained 0.00 eV at 0."]}, "run_times": ["HSE06 single point, with a search for lower states, in our DFT code (64 atoms): 235 s on 8 vCPUs (AMD EPYC).", "HSE06 relaxation, with a search for lower states, in our DFT code, 2 runs (64 atoms): 91 to 226 s each on 8 vCPUs (AMD EPYC).", "HSE06 band edges of the host in our DFT code (16 atoms): 20 s on 16 vCPUs (AMD EPYC).", "HSE06 relaxation of the host's own cell in our DFT code (16 atoms): 105 s on 8 vCPUs (Intel Xeon).", "HSE06 band edges of the host in our DFT code (16 atoms): 64 s on 8 vCPUs (AMD EPYC).", "DD-RSH-CAM single point, with a search for lower states, in our DFT code (64 atoms): 280 s on 8 vCPUs (AMD EPYC).", "DD-RSH-CAM relaxation, with a search for lower states, in our DFT code, 2 runs (64 atoms): 210 to 334 s each on 8 vCPUs (AMD EPYC).", "DD-RSH-CAM band edges of the host in our DFT code (16 atoms): 48 s on 16 vCPUs (AMD EPYC).", "DD-RSH-CAM relaxation of the host's own cell in our DFT code (16 atoms): 224 s on 8 vCPUs (Intel Xeon).", "DD-RSH-CAM band edges of the host in our DFT code (16 atoms): 260 s on 8 vCPUs (Intel Xeon).", "HSE06 single point of a reference in our DFT code, 2 runs (3 atoms): 17 to 22 s each on 8 vCPUs (AMD EPYC).", "r²SCAN single point, with a search for lower states, in our DFT code, 2 runs (64 atoms): 57 to 62 s each on 8 vCPUs (AMD EPYC).", "r²SCAN single point of a reference in our DFT code, 2 runs (3 atoms): 3 to 20 s each on 8 vCPUs (AMD EPYC, Intel Xeon)."]}